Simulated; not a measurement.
{"material": "amorphous SiO₂/largely crystalline HfO₂ with an oxide layer of 50% Ga and 50% Sn", "family": "dipole layers between amorphous silica and largely crystalline hafnia", "design": {"dopant": "Sn", "codopant": "Ga", "share": 50}, "added_cations_1e14_per_cm2": {"Ga": 3.63, "Sn": 3.63}, "method": "Learned potentials made this structure. NEP89 quenched the two films, and PET-MAD relaxed them, and then, with every mass set to 25 u, melted the middle of the stack at 5000 K, held it at 3200 K for 4.5 ps, cooled it to 1400 K in 9 ps and then to 100 K, and relaxed it. r²SCAN at 500 eV (PAW, Γ point, dipole correction) then relaxed it for up to 12 steps, towards 0.12 eV/Å. Atoms tagged 0 stayed where the potentials put them, and those tagged 2 moved as one body. The undoped stacks' and crystalline oxides' values were calculated beforehand in the DFT code, with the same PAW files. A threshold shift is the vacuum step of a blank, which is the same stack with a layer of HfO₂, less this stack's.", "check_against_measurements": "This method missed its check: for six elements, differences between mean shifts were 0.32 V off, where 0.25 was allowed and predicting no change gives 0.44. That supports a large change's direction, and not its size. The other quantities are unchecked. No measured shift was compared for Ga. No measured shift was compared for Sn.", "limits": "There is no silicon channel, gate metal or fixed charge, and the layer was put at the interface by hand. The potentials have no explicit long-range electrostatics. PET-MAD's energies favour large dipoles more than r²SCAN's do, so it probably exaggerates differences between layers. The slab's free faces can set its gap. The melt's height is fixed by an assumed volume for each oxide, which the added thickness mostly repeats.", "note": "This is one small glass. Its step scatters from glass to glass by 0.6 to 1.2 V, depending on the layer, so only the mean of many is a prediction. A state's shares are as the DFT code divides it among the atoms, and another division would give other shares.", "zero_of_the_shifts": "The blank only adds HfO₂ to HfO₂, which should shift nothing, yet its vacuum step lies 0.26 ± 0.05 V from that of the stack with no layer, for an unknown cause. So the zero of these shifts is unsure by about that much, and those from the blank were mostly more negative than the measured ones.", "threshold_shift_of_all_cells_V": {"mean": 0.035, "standard_error": 0.071, "cells": 122, "mean_from_the_stack_with_no_layer": 0.296}, "r2SCAN": {"vacuum_step_hafnia_less_silica_eV": -3.25, "slab_gap_eV": 2.959, "highest_filled_state_shares": {"O": 0.96, "Si": 0.03, "Hf": 0.0, "Sn": 0.01, "Ga": 0.0}, "lowest_empty_state_shares": {"O": 0.59, "Si": 0.02, "Hf": 0.14, "Sn": 0.19, "Ga": 0.06}, "threshold_shift_V": 2.476, "largest_force_left_eV_per_angstrom": 0.602, "dopants": {"Ga": {"effective_coordination_number": 4.25, "oxygen_bond_angstrom": 1.881, "share_of_its_oxygens_on_Si": 0.33, "share_of_its_oxygens_on_Hf": 0.73}, "Sn": {"effective_coordination_number": 5.12, "oxygen_bond_angstrom": 2.027, "share_of_its_oxygens_on_Si": 0.47, "share_of_its_oxygens_on_Hf": 0.47}}, "Si_O_Si_bridges": 40, "oxygens_on_one_Si": 16, "O_O_bonds": 0}, "structure_from_the_learned_potentials": {"cell_angstrom": [10.5, 10.5, 29.0], "elements": "O O O O O O Si O O O O Si O Si O O O O O O Si Si O O O Si O O Si Si O O Si O O O Si Si O O O Si O Si O Si O O O O O Si Si Si O O Si Si O Si O Si O Si O O O Si O O O Si O O O Hf O O O Hf Hf Hf O O O Hf Hf O O O O O O O O O O O Hf O O Hf O Hf O Hf O O Hf Hf O O Hf O O Hf Hf Hf O O O O O Hf Hf Hf O O O O O O Hf O O O Hf Hf O O Hf Hf O O O Sn O Ga Sn Ga Sn O O O O O O O Ga O Sn O Ga O O O", "tags": "1000110101101101010001000110101111010011010010111001100011011011001000101211222212112122121222211111122121122121211221122221211112122112111222121111111111111111111111", "positions_angstrom": [[2.464, 7.074, 12.442], [0.661, 9.747, 8.178], [6.392, 0.08, 5.913], [7.056, 6.276, 7.803], [9.882, 1.823, 11.872], [6.46, 4.436, 9.589], [3.548, 4.322, 8.425], [4.206, 2.689, 16.046], [1.014, 5.761, 5.555], [1.762, 9.03, 10.501], [5.774, 5.981, 11.556], [2.032, 4.522, 5.854], [5.266, 10.343, 15.048], [7.713, 9.196, 9.653], [0.21, 8.219, 6.06], [8.703, 2.42, 9.536], [8.786, 9.761, 6.903], [3.928, 5.383, 9.587], [6.623, 9.384, 8.327], [3.448, 2.837, 9.072], [7.683, 5.137, 8.734], [7.889, 8.55, 12.488], [4.848, 4.446, 7.456], [6.923, 8.059, 5.978], [3.56, 4.6, 5.202], [9.824, 6.832, 9.377], [4.521, 3.703, 11.369], [0.083, 6.417, 7.966], [1.594, 10.193, 9.449], [8.781, 2.547, 7.927], [8.947, 8.218, 9.191], [2.009, 2.704, 12.106], [6.79, 9.767, 15.148], [6.628, 8.314, 15.879], [0.452, 0.403, 5.8], [0.572, 3.313, 16.183], [10.4, 6.648, 6.356], [6.131, 1.59, 6.48], [0.37, 6.712, 10.561], [8.084, 4.658, 12.356], [1.228, 3.154, 5.405], [3.254, 6.368, 13.616], [7.602, 1.926, 7.04], [0.953, 1.858, 6.366], [9.441, 8.746, 12.12], [5.069, 4.354, 5.849], [8.688, 5.76, 9.792], [7.044, 8.681, 11.064], [7.351, 1.835, 11.883], [2.431, 1.623, 6.976], [10.278, 2.245, 7.42], [0.978, 1.469, 11.753], [8.584, 1.52, 10.874], [3.51, 1.493, 8.168], [5.62, 2.829, 5.528], [5.017, 1.381, 7.634], [6.882, 5.69, 12.724], [5.195, 4.898, 10.51], [8.871, 6.285, 5.87], [3.471, 3.351, 12.542], [1.036, 1.029, 10.197], [7.275, 6.494, 6.211], [6.12, 4.656, 13.817], [1.128, 7.539, 15.448], [2.263, 4.556, 7.466], [8.531, 4.134, 7.795], [8.403, 0.086, 10.133], [10.399, 9.663, 6.732], [6.222, 5.468, 5.456], [3.064, 0.186, 8.977], [7.479, 9.631, 13.68], [7.186, 9.444, 6.792], [10.067, 0.91, 15.103], [4.01, 10.167, 23.786], [3.926, 6.516, 20.132], [9.148, 7.706, 19.65], [9.246, 2.52, 21.784], [7.506, 7.727, 23.74], [7.512, 10.169, 23.788], [5.757, 3.768, 23.368], [5.806, 2.494, 19.539], [7.509, 1.109, 22.263], [0.509, 1.364, 20.127], [7.547, 3.779, 19.876], [4.008, 2.474, 23.735], [9.295, 2.76, 19.622], [4.012, 6.354, 22.262], [9.259, 10.49, 21.974], [2.163, 1.344, 18.035], [4.007, 4.917, 23.794], [1.891, 9.515, 18.913], [2.252, 2.514, 21.783], [0.512, 4.914, 23.798], [9.254, 7.768, 21.782], [5.761, 10.491, 21.971], [7.646, 1.256, 19.978], [4.308, 8.49, 17.561], [9.321, 6.238, 18.333], [2.252, 2.731, 19.631], [9.1, 3.799, 17.733], [2.134, 6.345, 18.204], [5.762, 9.019, 23.36], [5.755, 2.517, 21.78], [5.922, 4.05, 15.741], [7.507, 4.919, 23.798], [9.263, 2.296, 16.107], [7.476, 6.574, 20.165], [0.502, 2.472, 23.738], [9.256, 3.769, 23.372], [5.648, 7.745, 19.678], [5.761, 5.238, 21.978], [3.899, 1.323, 20.073], [7.509, 6.357, 22.268], [4.098, 3.778, 19.657], [4.146, 9.102, 20.008], [2.263, 9.016, 23.361], [0.513, 6.351, 22.266], [7.722, 0.036, 18.262], [3.204, 4.73, 13.436], [2.268, 7.763, 21.776], [7.502, 2.476, 23.741], [4.016, 7.725, 23.734], [9.26, 5.242, 21.986], [2.303, 7.737, 19.678], [4.009, 1.105, 22.26], [0.44, 4.999, 17.566], [0.494, 7.04, 20.197], [7.216, 8.82, 19.07], [0.511, 3.902, 19.537], [0.518, 7.722, 23.732], [7.642, 2.813, 14.97], [2.261, 5.236, 21.976], [9.26, 9.02, 23.366], [7.233, 5.331, 16.353], [2.459, 0.954, 15.324], [0.51, 10.163, 23.791], [7.511, 5.168, 18.3], [3.818, 10.346, 18.519], [5.706, 6.212, 18.4], [2.257, 10.488, 21.972], [0.508, 1.104, 22.265], [2.258, 3.768, 23.368], [5.707, 0.731, 18.335], [5.762, 7.766, 21.776], [7.521, 7.103, 13.144], [4.859, 7.447, 15.904], [4.727, 7.012, 13.965], [4.231, 1.273, 14.795], [0.812, 8.051, 11.897], [2.329, 2.519, 16.441], [3.887, 5.255, 18.284], [1.313, 0.176, 12.725], [1.262, 8.973, 16.242], [7.654, 0.182, 16.248], [2.374, 3.91, 17.788], [0.612, 8.262, 14.025], [9.477, 1.341, 17.975], [0.283, 6.342, 16.084], [7.482, 3.134, 13.108], [4.321, 2.219, 13.308], [1.013, 10.234, 14.63], [4.46, 5.476, 16.327], [0.498, 0.18, 18.647], [2.59, 6.89, 15.095], [9.582, 9.473, 18.768], [6.119, 3.512, 17.823]]}, "structure_after_r2SCAN": {"cell_angstrom": [10.5, 10.5, 29.0], "elements": "O O O O O O Si O O O O Si O Si O O O O O O Si Si O O O Si O O Si Si O O Si O O O Si Si O O O Si O Si O Si O O O O O Si Si Si O O Si Si O Si O Si O Si O O O Si O O O Si O O O Hf O O O Hf Hf Hf O O O Hf Hf O O O O O O O O O O O Hf O O Hf O Hf O Hf O O Hf Hf O O Hf O O Hf Hf Hf O O O O O Hf Hf Hf O O O O O O Hf O O O Hf Hf O O Hf Hf O O O Sn O Ga Sn Ga Sn O O O O O O O Ga O Sn O Ga O O O", "tags": "1000110101101101010001000110101111010011010010111001100011011011001000101211222212112122121222211111122121122121211221122221211112122112111222121111111111111111111111", "positions_angstrom": [[2.519, 7.237, 12.482], [0.661, 9.747, 8.178], [6.392, 0.08, 5.913], [7.056, 6.276, 7.803], [9.895, 1.75, 11.881], [6.458, 4.411, 9.587], [3.548, 4.322, 8.425], [3.794, 2.299, 16.12], [1.014, 5.761, 5.555], [1.786, 8.956, 10.42], [5.72, 5.947, 11.544], [2.032, 4.522, 5.854], [5.014, 10.146, 14.848], [7.711, 9.161, 9.627], [0.21, 8.219, 6.06], [8.731, 2.388, 9.536], [8.786, 9.761, 6.903], [3.904, 5.328, 9.641], [6.623, 9.384, 8.327], [3.448, 2.837, 9.072], [7.683, 5.137, 8.734], [7.835, 8.473, 12.43], [4.848, 4.446, 7.456], [6.923, 8.059, 5.978], [3.56, 4.6, 5.202], [9.818, 6.807, 9.368], [4.573, 3.58, 11.407], [0.083, 6.417, 7.966], [1.612, 10.158, 9.417], [8.781, 2.547, 7.927], [8.957, 8.195, 9.179], [2.127, 2.429, 12.231], [6.544, 9.672, 15.022], [6.562, 8.369, 16.042], [0.452, 0.403, 5.8], [0.173, 2.942, 16.015], [10.4, 6.648, 6.356], [6.131, 1.59, 6.48], [0.348, 6.657, 10.575], [8.032, 4.608, 12.346], [1.228, 3.154, 5.405], [3.145, 6.369, 13.653], [7.602, 1.926, 7.04], [0.953, 1.858, 6.366], [9.381, 8.742, 12.096], [5.069, 4.354, 5.849], [8.674, 5.752, 9.805], [7.011, 8.599, 11.006], [7.335, 1.766, 11.828], [2.431, 1.623, 6.976], [10.278, 2.245, 7.42], [0.969, 1.319, 11.764], [8.598, 1.47, 10.853], [3.51, 1.493, 8.168], [5.62, 2.829, 5.528], [5.017, 1.381, 7.634], [6.825, 5.633, 12.702], [5.188, 4.824, 10.514], [8.871, 6.285, 5.87], [3.478, 3.335, 12.573], [1.042, 0.971, 10.2], [7.275, 6.494, 6.211], [6.007, 4.593, 13.735], [0.838, 7.233, 15.351], [2.263, 4.556, 7.466], [8.531, 4.134, 7.795], [8.407, 0.035, 10.132], [10.399, 9.663, 6.732], [6.222, 5.468, 5.456], [3.064, 0.186, 8.977], [7.312, 9.516, 13.62], [7.186, 9.444, 6.792], [9.747, 0.602, 14.888], [3.576, 9.673, 23.57], [3.458, 6.033, 19.934], [8.715, 7.278, 19.437], [8.813, 2.026, 21.568], [7.073, 7.233, 23.524], [7.078, 9.675, 23.572], [5.324, 3.274, 23.152], [5.441, 2.062, 19.227], [7.075, 0.615, 22.047], [0.098, 0.855, 19.914], [7.113, 3.305, 19.673], [3.574, 1.98, 23.519], [8.893, 2.287, 19.417], [3.579, 5.86, 22.046], [8.826, 9.996, 21.758], [1.71, 0.9, 17.828], [3.573, 4.423, 23.578], [1.515, 9.066, 18.719], [1.819, 2.02, 21.567], [0.079, 4.42, 23.582], [8.821, 7.274, 21.567], [5.328, 9.997, 21.755], [7.238, 0.764, 19.732], [4.27, 7.937, 17.56], [8.888, 5.85, 18.079], [1.809, 2.258, 19.43], [8.687, 3.417, 17.523], [1.695, 5.948, 17.997], [5.328, 8.525, 23.144], [5.321, 2.023, 21.564], [5.421, 3.646, 15.483], [7.074, 4.425, 23.582], [8.814, 1.89, 15.937], [7.089, 6.073, 19.937], [0.069, 1.978, 23.523], [8.823, 3.275, 23.157], [5.217, 7.293, 19.46], [5.327, 4.744, 21.762], [3.462, 0.829, 19.86], [7.076, 5.863, 22.052], [3.732, 3.262, 19.346], [3.697, 8.627, 19.881], [1.829, 8.522, 23.145], [0.079, 5.857, 22.05], [7.329, -0.449, 18.028], [3.083, 4.749, 13.294], [1.835, 7.269, 21.56], [7.068, 1.982, 23.525], [3.583, 7.231, 23.518], [8.827, 4.748, 21.77], [1.858, 7.287, 19.496], [3.575, 0.611, 22.045], [0.023, 4.629, 17.318], [0.055, 6.569, 19.991], [6.839, 8.39, 19.018], [0.075, 3.421, 19.396], [0.084, 7.228, 23.516], [7.307, 2.671, 14.848], [1.827, 4.742, 21.76], [8.826, 8.526, 23.15], [6.547, 5.33, 16.212], [2.14, 0.652, 15.115], [0.077, 9.669, 23.575], [7.128, 4.736, 18.125], [3.45, 9.873, 18.396], [5.263, 5.618, 18.359], [1.824, 9.994, 21.756], [0.074, 0.61, 22.049], [1.825, 3.274, 23.152], [5.308, 0.271, 18.12], [5.328, 7.272, 21.56], [7.464, 7.044, 13.145], [5.192, 6.854, 16.016], [4.628, 6.904, 14.132], [3.91, 1.02, 14.73], [0.803, 8.048, 11.828], [1.889, 2.138, 16.299], [3.407, 4.828, 18.08], [1.186, -0.086, 12.64], [0.852, 8.685, 16.159], [7.33, 0.221, 16.074], [1.889, 3.513, 17.671], [0.356, 7.955, 13.92], [9.087, 0.913, 17.806], [-0.05, 6.006, 15.9], [7.333, 3.098, 13.008], [4.372, 2.452, 13.673], [0.677, 9.9, 14.497], [4.029, 5.035, 16.183], [0.113, -0.287, 18.352], [2.296, 6.635, 15.044], [9.184, 9.007, 18.492], [5.941, 3.031, 17.471]]}, "run_times": ["melt and quench of 2 cells with the learned potential PET-MAD, 64 runs (166 atoms): 2,485 to 5,979 s each on 4 vCPUs (AMD EPYC, Intel Xeon).", "r²SCAN relaxation, 128 runs (166 atoms): 150 to 1,558 s each on 16 vCPUs (AMD EPYC, Intel Xeon).", "HSE06 single point, 4 runs (166 atoms): 434 to 637 s each on 16 vCPUs (AMD EPYC)."]}